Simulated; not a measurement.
{"formula": "C16H6Cl14Si2", "space_group": "P-1", "property": "relaxed structure and formation energy", "method": {"name": "r²SCAN+rVV10", "program": "dft", "known_error": "On molecular and organic crystals with hydrogen in our tests, none with a Hubbard U, it put 14 formation energies 0.1 eV per atom below their measured enthalpies, and made volumes 5% too small, on average. Its competing phases and elements may have used any of our builds. Put on one zero, their energies agreed within 0.13 meV per atom in nine of ten, but about one magnetic run in fifty ended in another state."}, "notes": ["The hull is built from a list of measured and predicted phases of these elements, in the same method. Most of those were relaxed by a learned potential and then loosely by DFT, which in a few left the potential's cell as it was.", "The cohesive energy is relative to free atoms, and not to free molecules.", "An organic compound can lie far above the hull and still keep, since its bonds change only over high barriers.", "The groups are judged by their atoms' distances, and leave out bonds to metals.", "A label such as Si1 counts that element's sites, in the structure's order.", "Our list of phases has no other structure of this formula, so none was compared.", "In a crystal of molecules, the gap in r²SCAN+rVV10 was typically 35 to 45% narrower than by G₀W₀ in our tests."], "values": {"formation_energy_eV_per_atom": -0.365, "energy_above_hull_meV_per_atom": 230, "cohesive_energy_eV_per_atom": 4.72, "band_gap_eV": 3.95, "gap_is_direct": false, "least_direct_gap_eV": 3.97, "density_g_per_cm3": 1.9, "volume_Å3_per_atom": 17.27, "magnetic_order": "none", "covalent_groups_of_non_metals_per_formula_unit": {"C16H6Cl14Si2": 1}, "dimensions_of_bonding": 0, "is_polar": false, "nearest_neighbours_Å": {"C–H": 1.08, "C–C": 1.38, "C–Cl": 1.71, "Si–C": 1.85, "Si–Cl": 2.03}, "neighbours": {"Si1 and Si2": "1 C at 1.85 to 1.87 Å and 3 Cl at 2.03 to 2.05 Å [SiCCl₃ tetrahedron]", "C1": "1 H at 1.09 Å, 2 C at 1.56 and 1.57 Å (C–C–C 105°) and 1 Si at 1.87 Å", "C2, C5, C10, C12, C13, C14, C15 and C16": "2 C at 1.38 to 1.40 Å (119 to 121° apart) and 1 Cl at 1.71 to 1.72 Å", "C3 and C4": "1 H at 1.09 to 1.10 Å and 3 C at 1.50 to 1.57 Å", "C6": "2 H at 1.09 and 1.10 Å (107° apart), 1 C at 1.54 Å and 1 Si at 1.85 Å (C–C–Si 117°)", "C7, C8 and C9": "3 C at 1.38 to 1.52 Å", "C11": "1 H at 1.08 Å and 2 C at 1.39 Å (C–C–C 121°)", "H1, H2, H3, H4, H5 and H6": "1 C at 1.08 to 1.10 Å", "Cl1, Cl2, Cl5, Cl6, Cl7 and Cl8": "1 Si at 2.03 to 2.05 Å", "Cl3, Cl4, Cl9, Cl10, Cl11, Cl12, Cl13 and Cl14": "1 C at 1.71 to 1.72 Å"}, "lowest_mixture_of_other_formulas": [{"formula": "C", "share_of_atoms": 0.421}, {"formula": "HCl", "space_group": "Cmc2_1", "share_of_atoms": 0.316, "formation_energy_eV_per_atom": -0.632, "structure_is_from": "the Materials Project"}, {"formula": "SiCl4", "space_group": "P2_1/c", "share_of_atoms": 0.263, "formation_energy_eV_per_atom": -1.5, "structure_is_from": "the Materials Project"}], "energy_above_that_mixture_meV_per_atom": 230}, "structure": {"cell": {"a": 8.617, "b": 12.001, "c": 13.23, "alpha": 81.29, "beta": 83.95, "gamma": 76.75}, "sites": [["Si", "2i", 0.0592, 0.271, 0.0319], ["Si", "2i", 0.1097, 0.7626, 0.2939], ["C", "2i", 0.0401, 0.3047, 0.7533], ["C", "2i", 0.1185, 0.5638, 0.663], ["C", "2i", 0.1493, 0.2123, 0.8264], ["C", "2i", 0.1569, 0.3474, 0.6645], ["C", "2i", 0.1676, 0.6613, 0.6828], ["C", "2i", 0.1992, 0.2618, 0.916], ["C", "2i", 0.2126, 0.4529, 0.6847], ["C", "2i", 0.2902, 0.1692, 0.7541], ["C", "2i", 0.2921, 0.2433, 0.6628], ["C", "2i", 0.3097, 0.648, 0.7303], ["C", "2i", 0.3568, 0.4418, 0.7276], ["C", "2i", 0.4034, 0.537, 0.752], ["C", "2i", 0.408, 0.0694, 0.7692], ["C", "2i", 0.4103, 0.2186, 0.5851], ["C", "2i", 0.4747, 0.8849, 0.4027], ["C", "2i", 0.4744, 0.9589, 0.3098], ["H", "2i", 0.0282, 0.6237, 0.2071], ["H", "2i", 0.0927, 0.1403, 0.8585], ["H", "2i", 0.1011, 0.3693, 0.5915], ["H", "2i", 0.2249, 0.3473, 0.8908], ["H", "2i", 0.3099, 0.2062, 0.9443], ["H", "2i", 0.4344, 0.3576, 0.7443], ["Cl", "2i", 0.0031, 0.0923, 0.6437], ["Cl", "2i", 0.0167, 0.1118, 0.0854], ["Cl", "2i", 0.0531, 0.7961, 0.6509], ["Cl", "2i", 0.0636, 0.4182, 0.3864], ["Cl", "2i", 0.1549, 0.6169, 0.9934], ["Cl", "2i", 0.1641, 0.3288, 0.1385], ["Cl", "2i", 0.2435, 0.6547, 0.4018], ["Cl", "2i", 0.2595, 0.8097, 0.1726], ["Cl", "2i", 0.3301, 0.0827, 0.2933], ["Cl", "2i", 0.3361, 0.9211, 0.5012], ["Cl", "2i", 0.3655, 0.7643, 0.7635], ["Cl", "2i", 0.4073, 0.9815, 0.885], ["Cl", "2i", 0.4148, 0.3151, 0.4752], ["Cl", "2i", 0.4226, 0.4841, 0.1878]], "relaxed_in": "r²SCAN+rVV10", "before_relaxation": {"source": "a measured one from the Crystallography Open Database", "space_group": "P-1", "cell": {"a": 8.751, "b": 12.11, "c": 13.516, "alpha": 81.68, "beta": 84.03, "gamma": 76.51}, "sites": [["Si", "2i", 0.0593, 0.2733, 0.0281], ["Si", "2i", 0.1027, 0.7609, 0.2952], ["C", "2i", 0.0422, 0.3069, 0.7523], ["C", "2i", 0.1171, 0.5654, 0.6638], ["C", "2i", 0.15, 0.2172, 0.8257], ["C", "2i", 0.1595, 0.3492, 0.6654], ["C", "2i", 0.1646, 0.6622, 0.6813], ["C", "2i", 0.1965, 0.2673, 0.915], ["C", "2i", 0.212, 0.4555, 0.6851], ["C", "2i", 0.2915, 0.1728, 0.7557], ["C", "2i", 0.2947, 0.2453, 0.6655], ["C", "2i", 0.305, 0.6513, 0.7274], ["C", "2i", 0.3545, 0.4471, 0.7269], ["C", "2i", 0.3984, 0.5424, 0.749], ["C", "2i", 0.408, 0.0737, 0.7705], ["C", "2i", 0.4118, 0.2179, 0.5897], ["C", "2i", 0.4751, 0.8839, 0.3972], ["C", "2i", 0.4766, 0.9563, 0.3059], ["H", "2i", 0.0143, 0.6284, 0.2127], ["H", "2i", 0.0971, 0.1549, 0.8518], ["H", "2i", 0.1108, 0.364, 0.6013], ["H", "2i", 0.2094, 0.3444, 0.8914], ["H", "2i", 0.2984, 0.2222, 0.9342], ["H", "2i", 0.4212, 0.3755, 0.7402], ["Cl", "2i", 0.0104, 0.0957, 0.6437], ["Cl", "2i", 0.0232, 0.1149, 0.0787], ["Cl", "2i", 0.0485, 0.7966, 0.6497], ["Cl", "2i", 0.0631, 0.419, 0.385], ["Cl", "2i", 0.1536, 0.6194, 0.9949], ["Cl", "2i", 0.1578, 0.3302, 0.1342], ["Cl", "2i", 0.2352, 0.6556, 0.4002], ["Cl", "2i", 0.2507, 0.8072, 0.1785], ["Cl", "2i", 0.3339, 0.0805, 0.2886], ["Cl", "2i", 0.3357, 0.9223, 0.493], ["Cl", "2i", 0.3586, 0.7691, 0.7574], ["Cl", "2i", 0.404, 0.9865, 0.8843], ["Cl", "2i", 0.4152, 0.312, 0.4802], ["Cl", "2i", 0.4281, 0.4758, 0.1931]]}}, "measured": ["Measured at 213 K: a = 8.751 Å, b = 12.110 Å, c = 13.516 Å, α = 81.68°, β = 84.03° and γ = 76.51° (Han et al., Organometallics, 2002; COD 4076924). The relaxed volume is 4.5% smaller. In the measured cell, the relaxed fractional coordinates put every atom but H within 0.12 Å of its measured place, and every H within 0.23 Å. A measured place of H is often rough, above all where it was found with X-rays, which hardly see H and put it too near the atom that it is bonded to."], "notes_on_the_results": {"notes": ["DFT reaches this structure both by itself and after a learned potential has taken the relaxation's first steps. No distortion of lower symmetry was looked for, except any that an order of spins or orbitals brings, so the crystal may be unstable against one.", "The strongest bonds, judged by their lengths, form separate Si₂C₁₆H₆Cl₁₄ groups, and the shortest contact between those is H–Cl at 2.72 Å. Between atoms other than H it is Cl–Cl at 3.27 Å.", "The formation energy is relative to diamond Si, graphite, H₂ molecules and Cl₂ molecules.", "No moments survive from a start with parallel spins.", "The band gap is indirect, from the zone-boundary point k = (0.5, 0, 0.5) to a point near k = (0.17, −0.08, 0.17). At their nearest, the two edges' k-points lie 0.28 Å⁻¹ apart. The least direct gap lies at a point near k = (0.45, 0.11, 0.32). Here k is in the reciprocal axes of the conventional cell."]}, "run_times": {"relaxation_and_ground_state": ["The learned potential PET-MAD, first guess at the structure, which DFT may not use (76 atoms): 60 s on 4 vCPUs (AMD EPYC).", "r²SCAN+rVV10 single point, 2 runs (76 atoms, 8 k-points, spin-polarised): 26 to 28 s each on 16 vCPUs (Intel Xeon).", "r²SCAN+rVV10 relaxation, 3 runs (76 atoms): from 32 s (6 k-points, 8 steps) to 2.2 min (8 k-points, 10 steps) on 16 vCPUs (Intel Xeon), summing to 4.2 min.", "r²SCAN+rVV10 single point with band energies, 3 runs (76 atoms, 8 k-points): from 59 s (bands at 42 k-points) to 69 s (bands at 75 k-points) on 16 vCPUs (Intel Xeon), summing to 3.1 min.", "Together these used 2.3 vCPU-hours."]}}